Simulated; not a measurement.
{"formula": "C16H10", "space_group": "P2_1/c", "property": "Bader charges", "method": {"name": "r²SCAN+rVV10, with Bader's analysis of the density", "program": "our DFT code", "known_error": "In our tests on over 100 crystals, our DFT code's and VASP's mean charges of an element differed by 0.01 e in the median, and by about 0.3 e at most, in perchlorates, where our DFT code's match a calculation with all the electrons."}, "notes": ["Sites are numbered by element in the order of the structure's list, and are given only where an element's atoms differ by 0.05 e or more.", "A Bader charge is not an oxidation state: in a salt it's usually smaller, and in an alloy it also counts how the atoms share the space.", "Our own script averages the atoms' charges, and gives any maximum of the density on a bond between two like atoms of a non-metal or metalloid to those atoms.", "The remaining notes are on the crystal's structure and ground state.", "In a crystal of molecules, the gap in r²SCAN+rVV10 was typically 35 to 45% narrower than by G₀W₀ in our tests."], "structure": {"cell": {"a": 6.471, "b": 5.932, "c": 14.202, "beta": 102.69}, "sites": [["C", "4e", 0.0013, 0.2149, 0.1656], ["C", "4e", 0.0962, 0.7112, 0.6037], ["C", "4e", 0.1163, 0.1453, 0.9067], ["C", "4e", 0.1618, 0.5706, 0.3757], ["C", "4e", 0.2113, 0.1478, 0.1761], ["C", "4e", 0.2577, 0.565, 0.6449], ["C", "4e", 0.2811, 0.2052, 0.4471], ["C", "4e", 0.4225, 0.0728, 0.4809], ["H", "4e", 0.0359, 0.6195, 0.8105], ["H", "4e", 0.1321, 0.624, 0.0785], ["H", "4e", 0.3252, 0.6241, 0.3854], ["H", "4e", 0.3384, 0.2623, 0.2076], ["H", "4e", 0.4205, 0.6178, 0.6512]], "relaxed_in": "r²SCAN+rVV10", "starting_structure": "a measured one from the Crystallography Open Database"}, "values": {"mean_charges_e": {"C": -0.04, "H": 0.06}, "charges_of_unlike_sites_e": {"C1": -0.03, "C2": -0.02, "C3": 0.1, "C4": -0.03, "C5": -0.04, "C6": -0.03, "C7": -0.17, "C8": -0.09}, "mean_basin_volumes_Å3": {"C": 11.7, "H": 6.7}}, "ground_state": {"method": "r²SCAN+rVV10", "program": "our DFT code", "energy_above_hull_meV_per_atom": 300, "magnetic_order": "none"}, "notes_on_the_results": {"notes": ["The basins leave out 4% of the cell, where the density is under 0.001 electrons per bohr³."]}, "run_times": {"this_property": ["Our DFT code, r²SCAN+rVV10 single point with Bader charges (52 atoms, 80 k-points): 77 s on 16 vCPUs (AMD EPYC)."]}}